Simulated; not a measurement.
{"formula": "CsCuFe2I8", "space_group": "C2/m", "property": "Bader charges", "method": {"name": "r²SCAN+U+rVV10 (U = 2.5 eV on Fe), with Bader's analysis of the density", "program": "our DFT code", "known_error": "In our tests on over 100 crystals, our DFT code's and VASP's mean charges of an element differed by 0.01 e in the median, and by about 0.3 e at most, in perchlorates, where our DFT code's match a calculation with all the electrons."}, "notes": ["Sites are numbered by element in the order of the structure's list, and are given only where an element's atoms differ by 0.05 e or more.", "A Bader charge is not an oxidation state: in a salt it's usually smaller, and in an alloy it also counts how the atoms share the space.", "Our own script averages the atoms' charges, and gives any maximum of the density on a bond between two like atoms of a non-metal or metalloid to those atoms.", "The values leave out spin–orbit coupling.", "The remaining notes are on the crystal's structure and ground state.", "r²SCAN binds monovalent Cu in halides too weakly against divalent Cu and the metal, by 0.3 to 0.5 eV for each Cu atom in our tests against measurement. So it makes the real CuCl, CuBr and CuI unstable, and halides with less Cu too stable.", "In our tests on five chlorides and bromides, the gap in r²SCAN with a U was up to 1.5 eV too narrow.", "r²SCAN+U+rVV10 can choose the wrong magnetic order, or give one to a crystal that really has none."], "values": {"mean_charges_e": {"Cs": 0.85, "Cu": 0.53, "Fe": 1.11, "I": -0.45}, "charges_of_unlike_sites_e": {"I1": -0.38, "I2": -0.52, "I3": -0.45}, "mean_basin_volumes_Å3": {"Cs": 41.2, "Cu": 13.9, "Fe": 14.4, "I": 47.5}}, "structure": {"cell": {"a": 11.474, "b": 8.08, "c": 10.561, "beta": 100.79}, "sites": [["Cs", "2a", 0, 0, 0], ["Cu", "2c", 0, 0, 0.5], ["Fe", "4i", 0.3937, 0, 0.7103], ["I", "4i", 0.2349, 0, 0.5036], ["I", "4i", 0.3214, 0, 0.9253], ["I", "8j", 0.0326, 0.2508, 0.6997]], "relaxed_in": "r²SCAN+U+rVV10 (U = 2.5 eV on Fe)", "starting_structure": "a calculated one from the Alexandria database"}, "ground_state": {"method": "r²SCAN+U+rVV10", "program": "our DFT code", "energy_above_hull_meV_per_atom": 107, "magnetic_order": "antiferromagnetic"}, "notes_on_the_results": {"notes": ["The basins leave out 4% of the cell, where the density is under 0.001 electrons per bohr³."]}, "run_times": {"this_property": ["Our DFT code, r²SCAN+U+rVV10 single point with Bader charges (24 atoms, 48 k-points, spin-polarised): 3.3 min on 16 vCPUs (Intel Xeon)."]}}